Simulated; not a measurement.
{"material": "amorphous Si₉₀N₁₀ at 2.263 g/cm³", "family": "covalent amorphous films", "design": {"base": "Si", "second": "N", "second_percent": 10, "third": null, "third_percent": 0, "fourth": null, "fourth_percent": 0, "packing": 94}, "nominal_atomic_percent": {"N": 10.0, "Si": 90.0}, "method": "One cell of this glass, which learned potentials quenched from the melt and DFT then relaxed. One cell's values scatter about the glass's. Springs hindered gas molecules from forming while it was hot, and where there is Si they also hinder any O from bonding to C or H. The density is an input. So fast a quench leaves far more dangling bonds than a real film has, and the composition may really crystallise or unmix. VASP then calculated the cells in r²SCAN+rVV10 at one k-point, without spin. A cell counts as relaxed if no force is over 0.15 eV/Å. A learned potential proposes how the ions follow a strain or a field, and directions in which it slides are pinned. That can leave one cell's modulus a fifth too high. The moduli are Voigt's averages, an upper bound. Neighbours are counted within 0.4 Å of the sum of their covalent radii but not across four-membered rings, and their means are over the atoms other than hydrogen. The mean bond length averages each kind of bond's median, and leaves out bonds to hydrogen. The formation energy is from the elements' crystals and molecules, whose runs had their own cutoff and k-meshes, with no correction. The electrons' responses are plain r²SCAN's. The spectrum is of independent electrons on a finer mesh, with the empty bands raised by HSE06's shift. The index is at 633 nm, from ε∞ in a finite field, with that spectrum's dispersion. A defect's absorption can pull a cell's index below √ε∞.", "check_against_measurements": {"summary": "Against measurements on deposited films, at their measured densities, this method's mean error, and its root-mean-square error in a change, were: Young's modulus 15% high and 31% (9 cases, and 4 with no value); index 31% high and 76% (10 cases, and 7 with no value); dielectric constant κ 4% low and 23% (13 cases, and 1 with no value). Over amorphous materials of all sorts, they were 1% high and 2% for 50 bond lengths, and 1% high and 13% for 53 coordination numbers. The index did no better than predicting no change. No formation energy or thermal conductivity was compared.", "properties": {"Young's modulus": {"bar": "missed, with an error in a change of 31%, against a bar of 22% and 143% for predicting no change", "least_change_taken_as_resolved": "37%"}, "dielectric constant κ": {"bar": "missed, with an error in a change of 23%, against a bar of 15% and 40% for predicting no change", "least_change_taken_as_resolved": "27%"}, "mean bond length": {"bar": "missed, with an error in a change of 2.7% among films, against a bar of 2% and 22% for predicting no change", "least_change_taken_as_resolved": "4%"}, "mean coordination number": {"bar": "missed, with an error in a change of 13% (15% among films), against a bar of 10% and 69% for predicting no change", "least_change_taken_as_resolved": "17%"}}, "failed": {"refractive index": "an error in a change of 76%, against a bar of 3.5% and 18% for predicting no change"}}, "atoms_in_the_cell": {"N": 10, "Si": 90}, "density_g_per_cm3": 2.263, "youngs_modulus_gpa": 116.802, "mean_coordination": 3.82, "mean_bond_length_angstrom": 2.288, "formation_energy_ev_per_atom": 0.113, "pressure_gpa": -3.314, "bulk_modulus_gpa": 70.519, "shear_modulus_gpa": 47.715, "failures": [], "structure_from_the_learned_potential": {"cubic_cell_side_angstrom": 12.509, "positions_angstrom": {"N": [[11.426, 6.407, 0.358], [3.224, 7.461, 4.833], [0.728, 7.714, 3.729], [9.085, 4.647, 4.268], [6.712, 0.512, 2.852], [4.8, 5.542, 6.309], [10.766, 1.312, 10.827], [5.009, 8.344, 6.931], [0.799, 2.036, 0.758], [4.531, 2.078, 2.979]], "Si": [[2.466, 3.204, 5.703], [5.673, 8.332, 8.581], [8.311, 5.569, 5.621], [0.339, 6.455, 11.849], [7.727, 7.074, 8.992], [3.636, 6.986, 3.14], [4.128, 7.546, 10.119], [8.412, 9.366, 2.933], [2.67, 11.855, 0.329], [11.968, 8.844, 3.295], [3.083, 2.982, 3.472], [5.435, 12.385, 10.214], [6.875, 3.192, 11.055], [9.257, 2.881, 4.192], [5.807, 6.3, 3.146], [1.845, 8.543, 4.799], [8.539, 2.227, 6.341], [3.449, 5.416, 9.313], [7.889, 4.806, 9.607], [3.014, 3.981, 11.045], [6.864, 1.57, 9.395], [10.414, 2.726, 11.785], [1.48, 11.861, 2.643], [1.802, 6.299, 7.979], [5.756, 9.507, 5.784], [0.631, 5.953, 3.454], [0.38, 4.17, 5.025], [8.114, 1.555, 2.46], [4.379, 11.547, 5.421], [5.285, 2.336, 7.775], [6.292, 2.556, 5.656], [2.042, 1.631, 1.879], [5.335, 7.742, 12.17], [11.626, 5.297, 1.76], [8.337, 2.891, 0.386], [3.75, 0.859, 8.883], [3.893, 7.049, 6.386], [10.975, 7.859, 7.63], [2.972, 10.524, 3.871], [1.395, 10.427, 8.401], [11.688, 10.561, 4.988], [9.224, 7.8, 5.89], [6.346, 11.737, 1.687], [10.808, 5.447, 8.224], [9.379, 10.969, 4.406], [10.221, 9.564, 9.145], [1.123, 0.905, 11.939], [10.513, 11.355, 0.834], [4.852, 10.032, 2.506], [0.154, 0.258, 4.499], [4.094, 4.298, 7.331], [9.014, 8.141, 10.664], [1.396, 1.173, 6.348], [11.882, 2.93, 1.207], [2.011, 2.036, 10.02], [2.082, 8.921, 10.193], [8.06, 9.949, 6.18], [11.87, 11.276, 9.428], [7.188, 9.245, 11.628], [8.216, 10.477, 0.875], [1.909, 9.643, 12.496], [11.567, 12.399, 11.498], [8.42, 10.878, 8.3], [6.495, 10.35, 9.612], [3.682, 8.535, 1.195], [10.994, 1.036, 9.093], [2.823, 12.034, 7.243], [9.949, 0.155, 2.737], [2.545, 5.06, 2.424], [8.79, 0.749, 8.185], [0.234, 4.575, 7.324], [6.308, 8.591, 3.648], [0.376, 2.319, 8.225], [1.832, 5.024, 0.211], [6.014, 5.77, 0.818], [9.524, 5.567, 2.837], [11.352, 2.021, 3.452], [8.836, 4.3, 7.485], [4.308, 2.003, 1.208], [8.31, 5.238, 0.87], [9.906, 7.765, 3.577], [4.986, 3.803, 12.326], [0.38, 7.398, 9.648], [5.506, 1.059, 4.005], [0.338, 9.153, 6.639], [4.895, 0.038, 0.019], [6.06, 5.012, 5.183], [10.13, 4.69, 10.374], [0.041, 10.214, 1.448], [9.893, 6.331, 11.966]]}}, "structure_relaxed_by_dft": {"cubic_cell_side_angstrom": 12.509, "positions_angstrom": {"N": [[11.485, 6.391, 0.371], [3.212, 7.473, 4.847], [0.717, 7.697, 3.736], [9.098, 4.659, 4.284], [6.702, 0.499, 2.865], [4.78, 5.539, 6.301], [10.75, 1.328, 10.81], [5.017, 8.336, 6.927], [0.831, 2.084, 0.727], [4.549, 2.12, 2.982]], "Si": [[2.455, 3.194, 5.729], [5.658, 8.356, 8.584], [8.287, 5.577, 5.628], [0.3, 6.199, 11.76], [7.58, 7.041, 9.301], [3.631, 6.936, 3.174], [4.127, 7.527, 10.125], [8.39, 9.374, 2.911], [2.659, 11.847, 0.273], [11.972, 8.83, 3.253], [3.07, 2.986, 3.488], [5.403, 12.384, 10.213], [6.898, 3.142, 11.089], [9.265, 2.889, 4.221], [5.81, 6.283, 3.136], [1.83, 8.546, 4.79], [8.522, 2.268, 6.373], [3.505, 5.396, 9.321], [7.893, 4.741, 9.643], [2.977, 4.014, 11.061], [6.876, 1.542, 9.407], [10.425, 2.743, 11.784], [1.479, 11.836, 2.587], [1.832, 6.288, 8.004], [5.755, 9.495, 5.76], [0.599, 5.932, 3.494], [0.339, 4.164, 5.051], [8.109, 1.549, 2.489], [4.366, 11.536, 5.413], [5.289, 2.305, 7.796], [6.274, 2.561, 5.67], [2.065, 1.675, 1.841], [5.318, 7.714, 12.169], [11.623, 5.278, 1.795], [8.36, 2.886, 0.41], [3.722, 0.866, 8.88], [3.892, 7.048, 6.389], [10.969, 7.866, 7.616], [2.975, 10.513, 3.839], [1.377, 10.435, 8.403], [11.687, 10.561, 4.944], [9.271, 7.789, 5.823], [6.332, 11.713, 1.703], [10.805, 5.443, 8.252], [9.356, 10.962, 4.4], [10.225, 9.571, 9.132], [1.103, 0.907, 11.919], [10.492, 11.367, 0.825], [4.844, 9.986, 2.481], [0.17, 0.283, 4.453], [4.118, 4.278, 7.344], [9.055, 8.168, 10.73], [1.397, 1.167, 6.343], [11.881, 2.941, 1.194], [1.979, 2.05, 10.021], [2.077, 8.91, 10.175], [8.063, 9.936, 6.177], [11.861, 11.293, 9.422], [7.168, 9.237, 11.632], [8.212, 10.49, 0.858], [1.92, 9.634, 12.481], [11.548, 12.411, 11.498], [8.409, 10.876, 8.296], [6.491, 10.352, 9.611], [3.647, 8.466, 1.187], [10.982, 1.05, 9.077], [2.816, 12.024, 7.248], [9.943, 0.157, 2.738], [2.485, 5.054, 2.42], [8.786, 0.742, 8.172], [0.257, 4.588, 7.337], [6.311, 8.568, 3.631], [0.354, 2.321, 8.206], [2.283, 5.585, 0.129], [6.009, 5.74, 0.803], [9.513, 5.568, 2.831], [11.354, 2.02, 3.424], [8.842, 4.32, 7.507], [4.325, 1.993, 1.2], [8.307, 5.238, 0.876], [9.898, 7.775, 3.507], [4.984, 3.766, 12.295], [0.402, 7.371, 9.62], [5.503, 1.081, 4.008], [0.324, 9.183, 6.636], [4.903, 0.012, 0.036], [6.047, 5.019, 5.177], [10.139, 4.725, 10.407], [0.04, 10.201, 1.428], [9.914, 6.356, 12.013]]}}, "run_times": ["melt and quenches on learned NEPs in LAMMPS, and an anneal on PET-MAD-S 1.6, 6 runs (100 atoms): 2,478 to 3,132 s each on 4 vCPUs (AMD EPYC, Intel Xeon).", "r²SCAN+rVV10 relaxation in VASP, 6 runs (100 atoms): 254 to 1,495 s each on 16 vCPUs (AMD EPYC, Intel Xeon).", "a step, with no result, 4 runs: 72 to 100 s each on 16 vCPUs (AMD EPYC, Intel Xeon).", "r²SCAN+rVV10 elastic constants in VASP, 6 runs (100 atoms): 699 to 1,389 s each on 16 vCPUs (AMD EPYC, Intel Xeon).", "HSE06 levels in VASP, 4 runs (100 atoms): 93 to 334 s each on 16 vCPUs (AMD EPYC, Intel Xeon).", "r²SCAN optical spectrum in VASP, 4 runs (100 atoms): 391 to 582 s each on 16 vCPUs (AMD EPYC, Intel Xeon)."]}